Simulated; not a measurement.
{"formula": "Mg2Ag2Au3", "space_group": "C2/m", "property": "optical response and colour of a metal", "method": {"name": "r²SCAN", "program": "dft", "known_error": "In our tests on 21 metals, its reflectance near 633 nm missed the measured one by 4 percentage points in the median, but by 19 to 28 in copper, TiN and AuAl₂, and in an earlier test by 38 in VN."}, "notes": ["The spectrum is that of independent particles, without local fields or spin–orbit coupling. The free electrons' damping isn't calculated, but taken as 0.1 eV. The transitions between bands are smeared by 0.1 eV, and their lifetimes, which would smooth peaks and dips, are left out.", "A reflectance is a flat surface's at normal incidence, and the colour is that of its mirror reflection in daylight. They and ε are means over polarisations. The film is free-standing and has that mean ε, and the sunlight is AM1.5G. The sphere is far smaller than the wavelength, and a value for a range is a mean over photon energy.", "r²SCAN puts the filled d bands of Ag and Au too high, so any transitions from them begin too low, in a true metal by some tenths of an eV.", "The lowest plasmon is taken as the first energy at which ε₁ rises through zero with an ε₂ under 2, or under 5 if that zero is sharp."], "structure": {"cell": {"a": 9.14, "b": 4.121, "c": 6.576, "beta": 99.09}, "sites": [["Mg", "4i", 0.2928, 0, 0.8368], ["Ag", "4i", 0.4222, 0, 0.279], ["Au", "2a", 0, 0, 0], ["Au", "4i", 0.1413, 0, 0.4268]], "relaxed_in": "r²SCAN", "starting_structure": "a calculated one from the Alexandria database"}, "values": {"unscreened_plasma_energy_of_free_electrons_eV": 7.09, "least_unscreened_plasma_energy_over_polarisations_eV": 6.77, "polarisation_of_plasmon_and_onset": "in the direction in which the crystal conducts best", "lowest_plasmon_eV": null, "interband_onset_eV": null, "reflectance_percent": {"450 nm": 64, "550 nm": 77, "633 nm": 84, "650 nm": 85}, "permittivity_at_633_nm": {"ε1": -17, "ε2": 7.5}, "interband_ε2": {"0.5 eV": 105, "0.75 eV": 68, "1 eV": 37, "1.25 eV": 24, "1.5 eV": 14, "2 eV": 6.7, "3 eV": 5.8, "5 eV": 3.7}, "plasmonic_quality_−ε1/ε2_at_633_nm": 2.3, "colour_CIELAB": {"L*": 90, "a*": 2, "b*": 10, "C*": 11}, "sunlight_absorbed_by_an_opaque_piece_percent": 19, "daylight_through_a_10_nm_film_percent": 40, "width_of_hyperbolic_range_eV": 0.0, "absorption_of_a_small_sphere_in_water_um2_per_um3": {"400 to 700 nm": 25, "700 to 1350 nm": 1.7}, "mean_interband_ε2_from_800_to_2500_nm": 46}, "ground_state": {"method": "r²SCAN", "program": "dft", "energy_above_hull_meV_per_atom": 53, "magnetic_order": "none"}, "notes_on_the_results": {"notes": ["The free electrons' plasma energy is 7.09 eV (7.6 nearly perpendicular to the bc plane, 6.9 along b and 6.8 at 4° from c). The plasmon is given for light polarised in the direction in which the crystal conducts best. That polarisation's ε₁ first rises through zero at 7.86 eV, but with an ε₂ of 2.3 that is too damped to count as a plasmon. With such a loss a zero counts only if its width is under a fifth of its energy, and this one's width is more than that energy. That polarisation has no plasmon up to 22 eV.", "Up to 8 eV, the mean ε₂ of the transitions between bands has a local peak of 105 at 0.5 eV. For light polarised in the direction in which the crystal conducts best, the ε₂ of the transitions between bands is already over 1 at 0.3 eV, the lowest energy that is looked at, so no onset is given.", "The absorption of a small sphere of it in water has no strong, clear peak between 0.5 and 5 eV, but rises to 110 μm² per μm³ by 5 eV. The sphere's plasmon needs ε₁ near −3.5 and a small ε₂.", "From 7.08 eV to 7.87 eV, ε₁ is negative for one polarisation and positive for another. But to count as hyperbolic it has to be larger in size than ε₂ in both, and no such range is 0.05 eV wide. Within that stretch it comes nearest at 7.51 eV, where ε is −0.12 + 2.5i nearly perpendicular to the bc plane and 0.12 + 2.5i along b."]}, "run_times": {"this_property": ["r²SCAN single point with independent-particle optics (7 atoms, 576 k-points, 96 bands, k·p interpolation between the k-points): 3.0 min on 4 vCPUs (Intel Xeon)."]}}